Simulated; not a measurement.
{"material": "AgAuZn2", "structure_type": "space group Fm-3m", "space_group": "Fm-3m (225)", "method": "Plane-wave PAW DFT, on a perfect, fully ordered crystal. r²SCAN, PBEsol and RPBE each relaxed it at 0 K within its space group, and searched its primitive cell for a lower electronic or magnetic state. Each keeps its own lattice. The main method is r²SCAN, whose lattice and moments any further method takes, with no such search. Spin–orbit coupling is left out unless it's named. The linearised Boltzmann equation was solved with harmonic phonons and their couplings from density-functional perturbation theory. It leaves out thermal expansion, anharmonicity, defects, and scattering by other electrons or by spins. A mean resistivity is that of the mean conductivity. A mean free path is the Fermi surface's ρλ over the resistivity, unless it's weighted by the current.", "lab_check": "This method missed its lab check. At room temperature the main method differed from the measured phonon-limited resistivities of 10 compounds by a factor of 1.6 on average (7 too low). Studies of one compound can differ by 70%. It differed from 16 less certain values, most of which include defects' resistance, by a factor of 1.9 on average (15 too low).", "conventional_cell_by_method": {"r²SCAN": {"a_A": 6.2844}, "PBEsol": {"a_A": 6.2413}, "RPBE": {"a_A": 6.4413}}, "primitive_cell_in_r²SCAN": {"vectors_A": [[0.0, 3.1422, 3.1422], [3.1422, 0.0, 3.1422], [3.1422, 3.1422, 0.0]], "fractional_sites": [["Ag", 0.0, 0.0, 0.0], ["Au", 0.5, 0.5, 0.5], ["Zn", 0.25, 0.25, 0.25], ["Zn", 0.75, 0.75, 0.75]]}, "by_method": {"r²SCAN": {"resistivity_uohm_cm": {"295 K": 6.49, "373 K": 8.24, "673 K": 15.0}, "at_295_K": {"mean_free_path_nm": 13.1, "current_weighted_mean_free_path_nm": 13.9}, "on_the_0_K_Fermi_surface": {"electron_phonon_coupling": 0.454, "transport_coupling": 0.49, "log_mean_phonon_meV": 7.98, "squared_plasma_energy_eV2": 86.4}}, "PBEsol": {"resistivity_uohm_cm": {"295 K": 6.35, "373 K": 8.07, "673 K": 14.6}, "at_295_K": {"mean_free_path_nm": 13.2, "current_weighted_mean_free_path_nm": 14.2}, "on_the_0_K_Fermi_surface": {"electron_phonon_coupling": 0.425, "transport_coupling": 0.473, "log_mean_phonon_meV": 7.8, "squared_plasma_energy_eV2": 84.3}}, "RPBE": {"resistivity_uohm_cm": {"295 K": 8.51, "373 K": 10.8, "673 K": 19.5}, "at_295_K": {"mean_free_path_nm": 10.4, "current_weighted_mean_free_path_nm": 11.0}, "on_the_0_K_Fermi_surface": {"electron_phonon_coupling": 0.538, "transport_coupling": 0.58, "log_mean_phonon_meV": 6.5, "squared_plasma_energy_eV2": 78.1}}, "r²SCAN with spin–orbit coupling": {"resistivity_uohm_cm": {"295 K": 7.11, "373 K": 9.03, "673 K": 16.4}, "at_295_K": {"mean_free_path_nm": 12.2, "current_weighted_mean_free_path_nm": 12.9}, "on_the_0_K_Fermi_surface": {"electron_phonon_coupling": 0.472, "transport_coupling": 0.511, "log_mean_phonon_meV": 7.82, "squared_plasma_energy_eV2": 82.4}}}, "mean_resistivity_at_295_K": {"range_across_methods_as_percent_of_their_mean": 30.0, "over_copper's_in_the_same_functional": {"r²SCAN": 3.91, "PBEsol": 3.92, "RPBE": 4.56, "r²SCAN with spin–orbit coupling": 4.29}}, "convergence_in_r²SCAN_at_295_K": {"meshes": {"electrons": [16, 16, 16], "phonons": [4, 4, 4], "scattering": [16, 16, 16]}, "compared_with": "only a scattering mesh of half the divisions", "largest_change_of_the_resistivity_along_an_axis_percent": 0.1}, "run_times": ["r²SCAN relaxation of the crystal, with a search for lower electronic states, in the DFT code (4 atoms): 16 s on 32 vCPUs (AMD EPYC).", "PBEsol relaxation of the crystal, with a search for lower electronic states, in the DFT code (4 atoms): 37 s on 32 vCPUs (Intel Xeon).", "RPBE relaxation of the crystal, with a search for lower electronic states, in the DFT code (4 atoms): 33 s on 32 vCPUs (Intel Xeon).", "r²SCAN phonons and phonon-limited resistivity, in the DFT code, 2 runs (4 atoms): 219 to 316 s each on 32 vCPUs (AMD EPYC, Intel Xeon).", "PBEsol phonons and phonon-limited resistivity, in the DFT code, 2 runs (4 atoms): 37 to 39 s each on one H100.", "RPBE phonons and phonon-limited resistivity, in the DFT code, 2 runs (4 atoms): 41 to 46 s each on one H100.", "r²SCAN with spin–orbit coupling phonons and phonon-limited resistivity, in the DFT code, 2 runs (4 atoms): 112 s each on one H100."]}